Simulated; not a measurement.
{"formula": "PbFe2I8", "space_group": "C2/m", "property": "magnetic ordering temperature, exchange couplings and magnons", "method": {"name": "r²SCAN+U+rVV10 (U = 2.5 eV on Fe) fit to collinear orders' energies, with a classical Monte Carlo", "program": "The DFT code and UppASD 6.0.2", "known_error": "On oxides and fluorides with a U it was mostly too low, and came within a quarter of the measured ordering temperature for 7 of 9 in our first test but only 1 of 11 in a second, where it gave 0.1 to 2 times the measured one, and it was far too high for a ferromagnetic iodide."}, "notes": ["The couplings are from the energies of collinear orders, with the relaxed crystal held. 16 runs were made, in cells of up to 22 atoms. The k-meshes have 12 to 24 points.", "The magnons are from linear spin-wave theory without anisotropy.", "The Curie–Weiss temperature is much rougher than an ordering temperature, and can have the wrong sign where couplings compete.", "A coupling's neighbours are the number of such pairs that an atom of its first site has, on average.", "With the same couplings, quantum spins S would have mean-field and Curie–Weiss temperatures (S + 1)/S times as large as these classical ones.", "With a U the couplings and magnons may still be too strong. Classical spins order too low, which can hide that in the temperature.", "The values leave out spin–orbit coupling.", "The remaining notes are on the crystal's structure and ground state.", "In our tests on five chlorides and bromides, the gap in r²SCAN with a U was up to 1.5 eV too narrow.", "With spin–orbit coupling a gap in r²SCAN+U+rVV10 is usually too narrow, so it needn't be nearer the real one than the gap without.", "r²SCAN+U+rVV10 can choose the wrong magnetic order, or give one to a crystal that really has none."], "caution": "The crystal's structure or ground state is in some doubt; see the notes after the results.", "values": {"neel_temperature_K": 39, "mean_field_temperature_K": 70, "curie_weiss_temperature_K": -109, "model_keeps_the_order": true, "magnon_bandwidth_meV": 8.9, "fastest_magnon_speed_km_per_s": 4.6, "slowest_magnon_speed_km_per_s": 0.99, "mean_spins_with_what_they_induce_μB": {"Fe": 5.0}, "chief_couplings": [{"pair": "Fe–Fe", "distance_Å": 5.19, "neighbours": 2, "spins": "opposed", "J_meV": -2.37}, {"pair": "Fe–Fe", "distance_Å": 5.56, "neighbours": 1, "spins": "parallel", "J_meV": -2.3}, {"pair": "Fe–Fe", "distance_Å": 7.0, "neighbours": 2, "spins": "opposed", "J_meV": -6.48}, {"pair": "Fe–Fe", "distance_Å": 7.09, "neighbours": 2, "spins": "parallel", "J_meV": 0.25}, {"pair": "Fe–Fe", "distance_Å": 7.85, "neighbours": 1, "spins": "parallel", "J_meV": -0.9}, {"pair": "Fe–Fe", "distance_Å": 8.54, "neighbours": 2, "spins": "parallel", "J_meV": -1.16}, {"pair": "Fe–Fe", "distance_Å": 8.72, "neighbours": 4, "spins": "opposed", "J_meV": -1.36}]}, "structure": {"cell": {"a": 15.198, "b": 8.535, "c": 7.092, "beta": 94.62}, "sites": [["Pb", "2a", 0, 0, 0], ["Fe", "4i", 0.1778, 0, 0.6277], ["I", "4i", 0.1817, 0, 0.2658], ["I", "4i", 0.3356, 0, 0.7635], ["I", "8j", 0.0925, 0.2435, 0.7341]], "relaxed_in": "r²SCAN+U+rVV10 (U = 2.5 eV on Fe)", "starting_structure": "a calculated one from the Alexandria database"}, "ground_state": {"method": "r²SCAN+U+rVV10", "program": "dft", "energy_above_hull_meV_per_atom": 80, "magnetic_order": "antiferromagnetic"}, "notes_on_the_results": {"notes": ["They are fitted to E = −Σ J e·e over pairs of unit vectors, so a positive J favours parallel spins. There are 7 couplings, out to 8.7 Å, which take in those of longer bonds. The fit misses the energies by 0.10 meV per spin, where those energies span 23 meV per spin.", "All of one atom's couplings add up to: Fe +18.1 meV. In such a sum each counts as positive where it favours this order. In the model, parallel spins lie 23 meV per spin above this order, with the structure held.", "In the model this order is stable against every small turn, so no spiral, canting or other order lies lower.", "The remaining notes are on the crystal's structure and ground state.", "The crystal's relaxation moved far from the starting structure.", "The ground state's band edges weren't searched for again with spin–orbit coupling, so its gap with that may be too wide."]}, "run_times": {"this_property": ["r²SCAN+U+rVV10 single point, 14 runs (22 atoms, spin-polarised): from 16 s to 24 s (both of those: 12 k-points) on 16 vCPUs (Intel Xeon), summing to 4.8 min.", "r²SCAN+U+rVV10 single point, 2 runs (11 atoms, 24 k-points, spin-polarised): 49 to 65 s each on 4 vCPUs (Intel Xeon).", "UppASD, classical Heisenberg Monte Carlo temperature scan with the model's ground state and spin waves (4 spins and 28 couplings per cell, supercells of some thousands of spins): 19 s on 16 vCPUs (AMD EPYC).", "Together these used 89 vCPU-minutes."]}}